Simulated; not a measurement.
{"formula": "Sr3Au3Ge2", "space_group": "Cmcm", "property": "orbital make-up of the electronic states", "method": {"name": "r²SCAN, with Löwdin's projections of the states", "program": "our DFT code", "known_error": "In our tests on 61 crystals, our DFT code and VASP agreed within 0.05 eV on a centre and 1 point on a share nine times in ten, but another choice of orbitals often changes a share by 10 to 60% of itself, and typically moves a centre by 0.1 eV, or by 0.3 for an early metal's d and 0.7 for a metal's p."}, "notes": ["Our DFT code projects the states on free atoms' orbitals, made orthogonal by Löwdin's method, and our own script averages over energy, so counts and shares are approximate.", "A shell's centre is the mean energy of the middle 80% of its filled states, over all its element's atoms, and its marks are the means around their 10% and 90% points. Its count includes its share of the bonds, so a formally empty shell has one too.", "Energies are from the Fermi level, and states are counted down to −12 eV, or −17 for Ge 4s and Ge 4p. A shell may have gaps between its marks, so its centre is a mean and needn't be a level. Weight in a distant band can pull a mark far out, and the centre too.", "Densities of states are of both spins, and are converged to about 5%, except beside narrow peaks and in dips. Those at the Fermi level are averaged over about 0.1 eV, so beside a steep edge they take in its tail.", "The rest of the states lies in shells that aren't named, such as most elements' outer s, or in no orbital, as between the atoms. Most metals' empty p shells aren't projected on, so their neighbours' counts and shares take in part of that weight.", "The empty d shell of Sr is projected on for the shares, and not for the counts.", "The d shell of Sr is wide enough to take in part of the neighbours' states, so its weight at the Fermi level can be too high.", "These states are calculated without spin–orbit coupling, which would split Au 5d."], "values": {"filled_shells": {"Au 5d": {"electrons_per_atom": 9.7, "centre_eV": -4.74, "lower_mark_eV": -5.6, "upper_mark_eV": -3.7}, "Ge 4s": {"electrons_per_atom": 1.7, "centre_eV": -8.29, "lower_mark_eV": -9.5, "upper_mark_eV": -2.6}, "Ge 4p": {"electrons_per_atom": 3.7, "centre_eV": -2.24, "lower_mark_eV": -5.5, "upper_mark_eV": -0.3}}, "states_at_the_fermi_level_per_eV_per_atom": 0.27, "mean_states_per_eV_per_atom_in_ranges_from_the_fermi_level": {"−1.5 to 0 eV": 0.53, "−0.3 to 0 eV": 0.44, "0 to 0.3 eV": 0.31, "0 to 1.5 eV": 0.45}, "shares_at_the_fermi_level_percent": {"Ge 4p": 43, "Sr 4d": 31, "Au 5d": 10, "Ge 4s": 1, "the rest": 15}, "states_at_the_fermi_level_per_eV_per_atom_of_its_element": {"Sr 4d": 0.22, "Au 5d": 0.073, "Ge 4s": 0.014, "Ge 4p": 0.47}}, "structure": {"cell": {"a": 4.502, "b": 11.264, "c": 17.163}, "sites": [["Sr", "4c", 0, 0.0502, 0.25], ["Sr", "8f", 0, 0.3603, 0.0799], ["Au", "4c", 0, 0.7589, 0.25], ["Au", "8f", 0, 0.0782, 0.062], ["Ge", "8f", 0, 0.3525, 0.6192]], "relaxed_in": "r²SCAN", "starting_structure": "a calculated one from the Alexandria database"}, "ground_state": {"method": "r²SCAN", "program": "our DFT code", "energy_above_hull_meV_per_atom": 44, "magnetic_order": "none"}, "notes_on_the_results": {"notes": ["Within 1.5 eV of the Fermi level the density of states, per eV and atom and averaged over about 0.1 eV, is highest (0.66) at −0.50 eV. It stays above half of that from −1.63 to −0.08 eV, which reaches beyond those 1.5 eV. Within 1.5 eV of the Fermi level it is lowest (0.26) at +0.05 eV."]}, "run_times": {"this_property": ["Our DFT code, r²SCAN single point with density of states, 2 runs (16 atoms, 243 k-points, 1,024-point k-mesh for the density of states): 56 s to 3.4 min each on 16 vCPUs.", "Of these, the runs added for the analysis of the shells (methods run: r²SCAN) used 54 vCPU-minutes.", "Of these, the runs added for the analysis of the Fermi level (methods run: r²SCAN) used 15 vCPU-minutes.", "A calculation may also rest on runs that weren't added for it."]}}